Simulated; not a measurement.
{"formula": "Ni7PdSi8", "space_group": "P-1", "property": "vacancy", "of": {"defect": "Si vacancy", "site": ["Si", "2i", 0.2111, 0.622, 0.1345], "charge": 0}, "method": {"name": "r²SCAN supercell, relaxed in a fixed cell", "program": "dft", "known_error": "In 25 pure metals the vacancy's energy was 0.3 eV from the measured one on average and up to 1.1 eV off; no alloy or metallic compound was checked, and of magnetic compounds only two oxides, whose O vacancies were 0.3 and 0.9 eV too high."}, "notes": ["It is in a supercell of 64 atoms that repeats every 8.8 Å.", "In the compound the chemical potential of Si is at most its element's, and wherever it is lower, the vacancy costs less by as much.", "An element's sites are numbered in the order in which the structure lists them."], "values": {"formation_energy_with_its_atom_put_in_its_element_eV": 1.25, "the_same_with_no_atom_moved_eV": 1.55, "element_as": "Si (space group Fd-3m)", "change_of_net_moment_muB": 0.0}, "structure": {"cell": {"a": 7.653, "b": 7.67, "c": 8.481, "alpha": 114.39, "beta": 114.27, "gamma": 94.95}, "sites": [["Ni", "2i", 0.029, 0.3393, 0.3773], ["Ni", "2i", 0.1616, 0.9668, 0.6213], ["Ni", "2i", 0.2247, 0.9147, 0.1267], ["Ni", "2i", 0.2777, 0.5907, 0.8701], ["Ni", "2i", 0.3405, 0.5273, 0.3751], ["Ni", "2i", 0.4137, 0.2195, 0.1277], ["Ni", "2i", 0.4686, 0.1564, 0.6196], ["Pd", "2i", 0.0921, 0.2783, 0.8748], ["Si", "2i", 0.064, 0.6349, 0.382], ["Si", "2i", 0.1118, 0.1894, 0.1309], ["Si", "2i", 0.1414, 0.0673, 0.3821], ["Si", "2i", 0.2111, 0.622, 0.1345], ["Si", "2i", 0.3063, 0.8897, 0.8744], ["Si", "2i", 0.3629, 0.4448, 0.6257], ["Si", "2i", 0.4016, 0.3053, 0.8747], ["Si", "2i", 0.4418, 0.8598, 0.6236]], "relaxed_in": "r²SCAN", "starting_structure": "an ordered model of a disordered alloy, made by putting other elements into a structure from the Materials Project or the Crystallography Open Database and relaxing it with the learned potential PET-OMat"}, "ground_state": {"method": "r²SCAN", "program": "dft", "energy_above_hull_meV_per_atom": 21, "magnetic_order": "none"}, "notes_on_the_results": {"notes": ["Of the sites that DFT relaxed, the cheapest is Si4.", "Relaxing moves the nearest atoms: 4 Ni by 0.04 Å outwards on average; 2 Pd by 0.04 Å inwards on average.", "A learned potential (PET-OMat) gave DFT its first guesses, and found no other low minimum by pushing the atoms around this vacancy. Also relaxed: Si7, 0.04 eV higher (its largest move is Si's 0.17 Å); Si3, 0.20 eV higher (its largest move is Si's 0.14 Å); Si2, 0.22 eV higher (its largest move is Si's 0.15 Å); Si1, 0.25 eV higher; Si6, 0.31 eV higher; Si8, 0.47 eV higher; Si5, 0.49 eV higher. Part of that comparison is only on the relaxation's coarser k-points."]}, "run_times": {"this_property": ["The learned potential PET-OMat, relaxations of a supercell with a vacancy (63 atoms, 8 defect positions): 1.8 min on 16 vCPUs (AMD EPYC).", "r²SCAN relaxation in a fixed cell, 9 runs (3×3×3 k-mesh): from 86 s (63 atoms, 5 steps) to 1.7 min (63 atoms, 4 steps) on 16 vCPUs (AMD EPYC), summing to 14 min.", "r²SCAN single point, 28 runs: from 14 s (32 atoms, 54 k-points) to 5.8 min (63 atoms, 200 k-points) on 16 vCPUs (AMD EPYC), summing to 57 min.", "Together these used 19 vCPU-hours.", "Its runs, timed or not, include those on the perfect crystal, but not any shared ones behind its element's energy."]}}